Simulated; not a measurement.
{"formula": "Mn7GeN2", "space_group": "P4/mmm", "property": "optical response and colour of a metal", "method": {"name": "r²SCAN", "program": "dft", "known_error": "In our tests on 21 metals, its reflectance near 633 nm missed the measured one by 4 percentage points in the median, but by 19 to 28 in copper, TiN and AuAl₂, and in an earlier test by 38 in VN."}, "notes": ["The spectrum is that of independent particles, without local fields or spin–orbit coupling. The free electrons' damping isn't calculated, but taken as 0.1 eV. The transitions between bands are smeared by 0.1 eV, and their lifetimes, which would smooth peaks and dips, are left out.", "A reflectance is a flat surface's at normal incidence, and the colour is that of its mirror reflection in daylight. They and ε are means over polarisations. The film is free-standing and has that mean ε, and the sunlight is AM1.5G. The sphere is far smaller than the wavelength, and a value for a range is a mean over photon energy.", "These are the figures of the magnetic order that is given, and can change much with that order. The plasma energy and colour can be far off if the moments are false.", "The lowest plasmon is taken as the first energy at which ε₁ rises through zero with an ε₂ under 2, or under 5 if that zero is sharp. The strongest peak of energy loss can lie far higher. Over 8 eV ε₁ often grazes zero, so the plasmon can be many eV wide, and another zero could have counted. Its energy hasn't been tested against measurement.", "The remaining notes are on the crystal's structure and ground state.", "r²SCAN can give a metal moments that are too large, or that the real one lacks, and can choose the wrong order.", "r²SCAN's large moments on Mn made several metals' volumes over 5% too large in our tests."], "structure": {"cell": {"a": 3.988, "c": 7.952}, "sites": [["Mn", "1a", 0, 0, 0], ["Mn", "1b", 0, 0, 0.5], ["Mn", "1c", 0.5, 0.5, 0], ["Mn", "4i", 0, 0.5, 0.2456], ["Ge", "1d", 0.5, 0.5, 0.5], ["N", "2g", 0, 0, 0.2467]], "relaxed_in": "r²SCAN", "starting_structure": "a calculated one, made by putting other elements into a structure from the Materials Project or the Crystallography Open Database and relaxing it with the learned potential PET-OMat"}, "values": {"unscreened_plasma_energy_of_free_electrons_eV": 3.41, "least_unscreened_plasma_energy_over_polarisations_eV": 3.32, "polarisation_of_plasmon_and_onset": "none, as they are those of the mean ε", "lowest_plasmon_eV": 14.98, "interband_onset_eV": null, "reflectance_percent": {"450 nm": 43, "550 nm": 47, "633 nm": 49, "650 nm": 50}, "permittivity_at_633_nm": {"ε1": 2.0, "ε2": 17}, "interband_ε2": {"0.5 eV": 48, "0.75 eV": 35, "1 eV": 24, "1.25 eV": 21, "1.5 eV": 19, "2 eV": 17, "3 eV": 12, "5 eV": 8.3}, "colour_CIELAB": {"L*": 74, "a*": 1, "b*": 4, "C*": 5}, "sunlight_absorbed_by_an_opaque_piece_percent": 48, "daylight_through_a_10_nm_film_percent": 29, "width_of_hyperbolic_range_eV": 0.0, "absorption_of_a_small_sphere_in_water_um2_per_um3": {"400 to 700 nm": 17, "700 to 1350 nm": 6.6}, "mean_interband_ε2_from_800_to_2500_nm": 27}, "ground_state": {"method": "r²SCAN", "program": "dft", "energy_above_hull_meV_per_atom": 20, "magnetic_order": "ferrimagnetic"}, "notes_on_the_results": {"notes": ["The free electrons' plasma energy is 3.41 eV (3.4 across c and 3.3 along c). The mean ε₁ first rises through zero at 1.18 eV, but with an ε₂ of 21 that is too damped to count as a plasmon. The lowest zero that is sharp, or has little loss, is the plasmon at 14.98 eV.", "The mean ε₂ of the transitions between bands is already over 1 at 0.3 eV, the lowest energy that is looked at, so no onset is given. A clear window, in which it stays under 1 just above the plasmon, is looked for only where the plasmon lies under 5 eV.", "The absorption of a small sphere of it in water has no strong, clear peak between 0.5 and 5 eV, but rises to 55 μm² per μm³ by 5 eV. The sphere's plasmon needs ε₁ near −3.5 and a small ε₂.", "From 1.13 eV to 1.96 eV, ε₁ is negative for one polarisation and positive for another, and that is the widest of several such stretches. But to count as hyperbolic it has to be larger in size than ε₂ in both, and no such range is 0.05 eV wide. Within that stretch it comes nearest at 1.22 eV, where ε is 2.5 + 20i across c and −2.7 + 23i along c."]}, "run_times": {"this_property": ["r²SCAN single point with independent-particle optics (10 atoms, 810 k-points, 405-point k-mesh for the optics, 145 bands, k·p interpolation between the k-points, spin-polarised): 52 s on 16 vCPUs (AMD EPYC)."]}}